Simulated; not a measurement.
{"formula": "CaMnI4", "space_group": "C2/m", "property": "relaxed structure and formation energy", "method": {"name": "r²SCAN+U+rVV10 (U = 1.7 eV on Mn)", "program": "our DFT code", "known_error": "On oxides and halides with a U in our tests, it missed measured formation enthalpies by 0.03 eV per atom and volumes by 2% on average. Its competing phases and elements may have used any of our builds. Put on one zero, their energies agreed within 0.13 meV per atom in nine of ten, but about one magnetic run in fifty ended in another state."}, "notes": ["A learned potential took the relaxation's first steps, and DFT finished it. No distortion of lower symmetry was looked for, except any that an order of spins or orbitals brings, so the crystal may be unstable against one.", "The values with spin–orbit coupling rest on a further run, with no atom moved and the spins started along c. All the others leave it out. In our tests on six compounds, our DFT code and VASP differed by 0.01 eV per atom on average in the coupling's effect on the formation energy.", "The hull is built from a list of measured and predicted phases of these elements, in the same method. Most of those were relaxed by a learned potential and then loosely by DFT, which in a few left the potential's cell as it was.", "The energies of the metals with a U, and of O₂, F₂ and Cl₂, each have a shift that is fitted to measured formation enthalpies.", "A label such as I1 counts that element's sites, in the structure's order.", "The formation energy is relative to fcc Ca, Mn's fitted energy and solid I₂.", "Our list of phases has no other structure of this formula, so none was compared.", "Its gap is called direct or indirect in the zone of the magnetic cell, which is twice as large as the crystal's primitive cell and folds its bands.", "In our tests on five chlorides and bromides, the gap in r²SCAN with a U was up to 1.5 eV too narrow.", "With spin–orbit coupling a gap in r²SCAN+U+rVV10 is usually too narrow, so it needn't be nearer the real one than the gap without.", "r²SCAN+U+rVV10 can choose the wrong magnetic order, or give one to a crystal that really has none."], "structure": {"cell": {"a": 15.701, "b": 4.29, "c": 7.496, "beta": 118.14}, "sites": [["Ca", "2a", 0, 0, 0], ["Mn", "2d", 0, 0.5, 0.5], ["I", "4i", 0.1224, 0, 0.7728], ["I", "4i", 0.3742, 0, 0.6909]], "relaxed_in": "r²SCAN+U+rVV10 (U = 1.7 eV on Mn)", "before_relaxation": {"source": "a calculated one, made by putting other elements into a structure from the Materials Project or the Crystallography Open Database and relaxing it with the learned potential PET-OMat", "space_group": "C2/m", "cell": {"a": 16.985, "b": 4.331, "c": 7.59, "beta": 115.94}, "sites": [["Ca", "2a", 0, 0, 0], ["Mn", "2d", 0, 0.5, 0.5], ["I", "4i", 0.1089, 0, 0.756], ["I", "4i", 0.3857, 0, 0.7003]]}}, "values": {"formation_energy_eV_per_atom": -1.332, "energy_above_hull_meV_per_atom": 16, "band_gap_eV": 3.24, "gap_is_direct": true, "least_direct_gap_eV": 3.24, "density_g_per_cm3": 4.5, "volume_Å3_per_atom": 37.1, "magnetic_order": "antiferromagnetic", "kind_of_order_is_decided_in_this_method": true, "net_moment_μB_per_formula_unit": 0.0, "formation_energy_with_spin_orbit_eV_per_atom": -1.314, "band_gap_with_spin_orbit_eV": 3.1, "dimensions_of_bonding": 2, "is_polar": false, "nearest_neighbours_Å": {"Mn–I": 2.93, "Ca–I": 3.09}, "neighbours": {"Ca": "6 I (4 at 3.09 and 2 at 3.11 Å) [CaI₆ octahedron, angles 86 to 94°]", "Mn": "6 I (2 at 2.93 and 4 at 2.96 Å) [MnI₆ octahedron]", "I1": "2 Mn at 2.96 Å and 1 Ca at 3.11 Å", "I2": "1 Mn at 2.93 Å and 2 Ca at 3.09 Å"}, "lowest_mixture_of_other_formulas": [{"formula": "CaI2", "space_group": "P-3m1", "share_of_atoms": 0.5, "formation_energy_eV_per_atom": -1.849, "structure_is_from": "the Materials Project"}, {"formula": "MnI2", "space_group": "P-3m1", "share_of_atoms": 0.5, "formation_energy_eV_per_atom": -0.848, "structure_is_from": "the Materials Project"}], "energy_above_that_mixture_meV_per_atom": 16}, "notes_on_the_results": {"notes": ["Through its 6 I, Ca shares edges with 2 Ca and 4 Mn. Through its 6 I, Mn shares edges with 4 Ca and 2 Mn.", "The strongest bonds, judged by their lengths, form layers, and the shortest contact between those is I–I at 4.18 Å.", "Occupations of the d shells' natural orbitals, out of 1 for each spin, with U = 1.7 eV on Mn: Mn, majority 1.00 × 5 and minority 0.11, 0.10, 0.02 × 3."]}, "run_times": {"relaxation_and_ground_state": ["Our DFT code, r²SCAN+U+rVV10 single point, 11 runs (spin-polarised): from 11 s (6 atoms, 36 k-points, light settings) to 29 s (6 atoms, 48 k-points) on 4 vCPUs (Intel Xeon), summing to 3.5 min.", "Our DFT code, r²SCAN+U+rVV10 single point, 5 runs (12 atoms, spin-polarised, light settings): from 5 s (18 k-points) to 26 s (48 k-points) on 16 vCPUs, summing to 73 s.", "Our DFT code, r²SCAN+U+rVV10 relaxation, 5 runs (spin-polarised): from 14 s (6 atoms, 48 k-points, 2 steps) to 26 s (6 atoms, 240 k-points, 3 steps) on 16 vCPUs (Intel Xeon), summing to 98 s.", "Our DFT code, r²SCAN+U+rVV10 single point with band energies, 3 runs (12 atoms, spin-polarised): from 7 s (24 k-points, bands at 11 k-points) to 48 s (120 k-points, bands at 63 k-points) on 16 vCPUs, summing to 71 s.", "Our DFT code, r²SCAN+U+rVV10+SOC single point with band energies, 2 runs (12 atoms, 24 k-points): 25 s (with a search for the band edges over many further k-points) and 64 s (bands at 11 k-points) on 16 vCPUs.", "Together these used 1.7 vCPU-hours."]}}